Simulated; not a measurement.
{"formula": "BaCoF5", "space_group": "P2_12_12_1", "property": "band gap and magnetic moments under pressure", "method": {"name": "r²SCAN+U (U = 2.3 eV on Co), from cells of slightly less and more volume with the shape and atoms relaxed, at 0 K", "program": "dft", "known_error": "In our tests of r²SCAN on nine mostly stiff crystals without moments, the gap's dE/d ln V was on average 1.0 eV from the measured one and its dE/dP 7 meV per GPa, though a soft crystal's error per GPa can be many times that, and those tests say nothing of a magnet's slopes."}, "notes": ["The remaining notes are on the crystal's structure and ground state.", "In our tests on five chlorides and bromides, the gap in r²SCAN with a U was up to 1.5 eV too narrow. We have tested no fluoride, whose gap may be several eV too narrow.", "r²SCAN+U can choose the wrong magnetic order, or give one to a crystal that really has none."], "caution": "Some of these results are doubtful; see the notes after them.", "values": {"gap_slope_with_pressure_meV_per_GPa": -21.0, "gap_slope_with_log_volume_eV": 0.83, "least_direct_gap_slope_with_log_volume_eV": 0.83, "log_moment_slope_with_log_volume": 0.01, "hydrostatic_bulk_modulus_GPa": 39.2}, "structure": {"cell": {"a": 4.99, "b": 5.618, "c": 14.033}, "sites": [["Ba", "4a", 0.2191, 0.1483, 0.1605], ["Co", "4a", 0.1854, 0.1373, 0.4156], ["F", "4a", 0.011, 0.8705, 0.0047], ["F", "4a", 0.0348, 0.8942, 0.4847], ["F", "4a", 0.1108, 0.6406, 0.1741], ["F", "4a", 0.1574, 0.0886, 0.8289], ["F", "4a", 0.1816, 0.6118, 0.8437]], "relaxed_in": "r²SCAN+U (U = 2.3 eV on Co)", "starting_structure": "a guess, made by putting other elements into another crystal's structure, and relaxing or resizing it with learned potentials"}, "ground_state": {"method": "r²SCAN+U", "program": "dft", "energy_above_hull_meV_per_atom": 0, "band_gap_eV": 2.65, "magnetic_order": "antiferromagnetic"}, "notes_on_the_results": {"notes": ["With 2% less and more volume (steps of 0.02 in ln V), and the shape and atoms relaxed, in the same magnetic order, the pressure changes by +0.90 and −0.67 GPa, which is a bulk modulus of 39.2 GPa. Each 1% of volume changes a by 0.77%, b by 0.09% and c by 0.15%.", "The r²SCAN+U gap changes by −14 meV when squeezed and by +19 meV when stretched, so dE/d ln V is 0.83 eV and dE/dP is −21.0 meV per GPa.", "The gap stays direct, so the least direct gap has nearly the same slope.", "The integral of the spin density's size, which is 0.57 μB per atom, changes by −0.02% when squeezed and by +0.01% when stretched, so d ln m/d ln V is 0.01.", "A slope of under 1 eV in the volume is within the method's error, so even its sign is unsure.", "The remaining notes are on the crystal's structure and ground state.", "Learned potentials relaxed some other structures of this formula and put them higher, and DFT didn't calculate them, so one may still be lower."]}, "run_times": {"this_property": ["r²SCAN+U relaxation in a fixed cell, 8 runs (28 atoms, 100 k-points, spin-polarised): from 2.6 min (4 steps) to 3.9 min (6 steps) on 16 vCPUs (AMD EPYC), summing to 26 min.", "r²SCAN+U single point with band energies, 3 runs (28 atoms, 100 k-points, spin-polarised): from 86 s (bands at 46 k-points) to 94 s (bands at 74 k-points) on 16 vCPUs (AMD EPYC), summing to 4.5 min.", "Together these used 8.1 vCPU-hours."]}}